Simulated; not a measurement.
{"formula": "PrCu3Fe4O12", "space_group": "Im-3", "property": "Bader charges", "method": {"name": "r²SCAN+U (U = 3 eV on Cu and 2.5 eV on Fe), with Bader's analysis of the density", "program": "our DFT code", "known_error": "In our tests on ten compounds of lanthanides with 4f in the core, our DFT code's charge on the lanthanide was 0.03 to 0.08 e higher than VASP's, and no other element's differed by more."}, "notes": ["A Bader charge is not an oxidation state: in a salt it's usually smaller, and in an alloy it also counts how the atoms share the space.", "Our own script averages the atoms' charges, and gives any maximum of the density on a bond between two like atoms of a non-metal or metalloid to those atoms.", "The remaining notes are on the crystal's structure and ground state.", "The measured crystal that matches it was made under high pressure, and may be only metastable at normal pressure.", "Pr is calculated as trivalent, with its 4f electrons held in the core, so their moment and levels are left out. Its PAW file is pslibrary's, regenerated with an added f projector that was set by agreement with VASP.", "Pr's filled 4f level can really lie above the anions' bands, and narrow the gap greatly.", "In our tests on oxides, the gap in r²SCAN with a U missed measured ones by 0.5 eV on average, and was about as often too wide as too narrow.", "r²SCAN+U can choose the wrong magnetic order, or give one to a crystal that really has none."], "structure": {"cell": {"a": 7.415}, "sites": [["Pr", "2a", 0, 0, 0], ["Cu", "6b", 0, 0.5, 0.5], ["Fe", "8c", 0.25, 0.25, 0.25], ["O", "24g", 0, 0.1672, 0.3112]], "relaxed_in": "r²SCAN+U (U = 3 eV on Cu and 2.5 eV on Fe)", "starting_structure": "a measured one from the Crystallography Open Database"}, "values": {"mean_charges_e": {"Pr": 2.22, "Cu": 1.28, "Fe": 1.92, "O": -1.15}, "mean_basin_volumes_Å3": {"Pr": 15.0, "Cu": 9.1, "Fe": 7.3, "O": 11.0}}, "ground_state": {"method": "r²SCAN+U", "program": "our DFT code", "energy_above_hull_meV_per_atom": 18, "magnetic_order_without_4f_moments": "antiferromagnetic"}, "run_times": {"this_property": ["Our DFT code, r²SCAN+U single point with Bader charges (40 atoms, 5×5×5 k-mesh, spin-polarised): 30 s on 16 vCPUs (AMD EPYC)."]}}